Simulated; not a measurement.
{"material": "amorphous SiO₂/largely crystalline HfO₂ with an oxide layer of Tm, at 3.6×10¹⁴ cations/cm²", "family": "thinner and thicker dipole layers between amorphous silica and largely crystalline hafnia", "design": {"dopant": "Tm", "codopant": null, "share": 50, "cations": 4}, "added_cations_1e14_per_cm2": {"Tm": 3.63}, "method": "Learned potentials made this structure. NEP89 quenched the two films, and PET-MAD relaxed them, and then, with every mass set to 25 u, melted the middle of the stack at 5000 K, held it at 3200 K for 4.5 ps, cooled it to 1400 K in 9 ps and then to 100 K, and relaxed it. r²SCAN in our DFT code at 500 eV (PAW, Γ point, dipole correction) then relaxed it for up to 12 steps, towards 0.12 eV/Å. Atoms tagged 0 stayed where the potentials put them, and those tagged 2 moved as one body. The undoped stacks' and crystalline oxides' values were calculated beforehand in our DFT code, with the same PAW files. A threshold shift is the vacuum step of a blank, which is the same stack with a layer of HfO₂, less this stack's. The learned potential is poor for open 4f shells, so it melted Lu in place of Tm, and only the DFT relaxation tells the two apart. There Tm is trivalent, with its 4f electrons held in the core, so their levels are left out of the gap. The blank's layer has as many cations as this one. What HSE06 adds to the blank is taken from a blank with eight. No cell was tested for whether bonds still join the silica to the hafnia.", "check_against_measurements": "At this dose the method failed its check. With La, Al and Y, mean shifts from the blank were 0.165 V off, where predicting no shift gives 0.166, though the three came out in the measured order. From the stack with no layer, which wasn't the check's zero, they were 0.05 V off. The measured values were interpolated or scaled from other doses, and the other elements and quantities are unchecked at this one. No measured shift was compared for Tm.", "limits": "There is no silicon channel, gate metal or fixed charge, and the layer was put at the interface by hand. The potentials have no explicit long-range electrostatics. PET-MAD's energies favour large dipoles more than r²SCAN's do, so it probably exaggerates differences between layers. The slab's free faces can set its gap. The melt's height is fixed by an assumed volume for each oxide, which the added thickness mostly repeats.", "note": "This is one small glass. Its step scatters from glass to glass by 0.6 to 1.2 V, depending on the layer, so only the mean of many is a prediction. A state's shares are as our DFT code divides it among the atoms, and another division would give other shares.", "caution": "Some of these results are doubtful; see the notes after them.", "zero_of_the_shifts": "The blank only adds HfO₂ to HfO₂, which should shift nothing, yet its vacuum step lies 0.21 ± 0.05 V from that of the stack with no layer, for an unknown cause. So the zero of these shifts is unsure by about that much, and those from the blank were mostly more negative than the measured ones. This layer's mean shift is negative from the blank and positive from the stack with no layer, so the calculation doesn't show which way it moves a threshold.", "threshold_shift_of_all_cells_V": {"mean": -0.012, "standard_error": 0.068, "cells": 128, "mean_from_the_stack_with_no_layer": 0.201}, "r2SCAN": {"vacuum_step_hafnia_less_silica_eV": -1.692, "slab_gap_eV": 3.73, "highest_filled_state_shares": {"Si": 0.0, "O": 0.94, "Hf": 0.05, "Tm": 0.01}, "lowest_empty_state_shares": {"Si": 0.0, "O": 0.39, "Hf": 0.61, "Tm": 0.0}, "threshold_shift_V": 0.432, "largest_force_left_eV_per_angstrom": 0.104, "dopants": {"Tm": {"effective_coordination_number": 5.8, "oxygen_bond_angstrom": 2.229, "share_of_its_oxygens_on_Si": 0.26, "share_of_its_oxygens_on_Hf": 0.89}}, "Si_O_Si_bridges": 42, "oxygens_on_one_Si": 12, "O_O_bonds": 0}, "structure_from_the_learned_potentials": {"cell_angstrom": [10.5, 10.5, 28.0], "elements": "Si O Si O O O O O O Si O O O O Si Si O Si O Si O O O O Si O Si Si O O Si O O Si Si Si O O O Si O Si O O O Si Si Si Si O O O O O O O O O O O Si Si O O Si O O Si O O O O O O O Hf Hf O O Hf O O O Hf O O Hf O Hf O O Hf O Hf O O Hf Hf O O Hf O O Hf O O O O Hf Hf Hf O O O O O Hf O Hf O O O O O O O O Hf Hf O O O Hf Hf Hf O O O O O O Hf Hf O O Tm O Tm O O O O Tm Tm", "tags": "0001010000110101000111100111100111110110010100100001100100011101111000111121211111212121212121111122121121212222111221222221121112212212122212221111111111", "positions_angstrom": [[9.522, 5.212, 6.559], [1.116, 10.161, 7.769], [8.882, 2.516, 6.552], [4.081, 8.285, 10.122], [2.77, 6.05, 5.726], [8.473, 3.828, 13.007], [8.828, 3.955, 5.775], [6.67, 3.954, 9.125], [2.35, 8.626, 5.844], [1.227, 9.735, 6.18], [9.487, 6.187, 12.225], [8.728, 4.436, 10.422], [7.623, 1.512, 6.285], [0.735, 3.567, 11.82], [9.323, 7.994, 6.499], [3.538, 4.5, 9.264], [2.025, 3.406, 5.464], [4.542, 7.228, 9.009], [2.175, 1.933, 7.515], [4.086, 9.52, 12.815], [7.396, 10.387, 10.88], [0.889, 1.813, 9.808], [2.727, 9.236, 11.958], [5.944, 7.46, 8.191], [6.15, 8.318, 6.811], [3.626, 10.291, 14.15], [2.137, 4.362, 11.983], [10.267, 8.456, 9.456], [2.711, 0.001, 9.577], [8.635, 5.38, 7.926], [1.447, 2.0, 6.057], [8.7, 8.249, 10.057], [6.194, 2.215, 10.994], [4.69, 1.795, 16.822], [8.386, 5.091, 11.896], [0.624, 1.985, 11.432], [1.71, 0.561, 5.337], [4.233, 3.076, 9.522], [5.064, 0.127, 12.079], [3.375, 7.465, 6.295], [9.518, 6.581, 5.716], [8.656, 2.212, 13.154], [7.717, 8.217, 6.391], [4.579, 5.715, 9.51], [3.365, 7.484, 7.92], [2.111, 4.739, 6.44], [2.649, 9.068, 10.354], [8.258, 4.146, 8.902], [6.875, 0.624, 7.451], [3.033, 4.495, 7.736], [9.944, 7.774, 8.005], [6.109, 0.99, 16.905], [9.61, 1.619, 11.971], [5.924, 9.937, 6.903], [8.842, 2.826, 8.15], [10.068, 10.088, 9.793], [4.935, 7.755, 5.839], [0.576, 4.932, 6.939], [10.242, 9.147, 5.81], [1.284, 8.18, 9.991], [8.437, 9.872, 9.799], [5.779, 2.686, 9.519], [5.98, 1.523, 8.443], [2.467, 4.663, 10.431], [6.464, 0.842, 11.787], [6.902, 5.696, 12.214], [10.22, 0.053, 16.973], [1.67, 0.915, 8.667], [10.326, 1.927, 6.18], [8.086, 10.448, 8.296], [1.697, 1.227, 12.351], [2.12, 5.74, 12.822], [3.379, 0.766, 17.244], [0.645, 4.375, 14.644], [1.487, 4.535, 22.659], [2.846, 1.599, 13.947], [8.493, 5.98, 21.129], [8.148, 8.356, 18.68], [10.442, 5.07, 17.202], [1.318, 6.646, 17.208], [7.614, 3.489, 16.743], [8.46, 0.48, 18.941], [6.736, 2.144, 20.653], [10.414, 3.965, 18.814], [1.481, 2.092, 22.596], [8.52, 4.71, 19.127], [3.236, 3.387, 22.235], [1.495, 5.44, 19.096], [6.737, 3.394, 22.239], [4.773, 5.946, 14.997], [4.99, 9.786, 22.656], [3.278, 4.161, 18.741], [10.234, 7.387, 20.638], [3.433, 9.682, 18.589], [7.781, 9.583, 16.604], [1.78, 6.76, 15.335], [9.868, 9.442, 18.59], [6.776, 4.428, 18.246], [6.74, 10.114, 20.842], [8.493, 9.792, 22.653], [8.193, 7.52, 16.552], [3.24, 4.858, 20.843], [4.84, 3.053, 17.94], [6.707, 9.839, 18.356], [10.237, 10.113, 20.832], [1.722, 2.875, 18.497], [3.235, 2.137, 20.648], [3.028, 5.157, 17.035], [4.991, 0.729, 21.133], [10.24, 8.641, 22.221], [1.488, 0.726, 21.121], [10.229, 2.141, 20.642], [9.099, 6.068, 15.295], [7.103, 7.717, 14.902], [4.897, 8.159, 12.994], [8.489, 2.099, 22.605], [4.991, 5.976, 21.132], [3.131, 3.481, 12.994], [3.242, 8.639, 22.226], [6.751, 7.392, 20.647], [3.244, 7.386, 20.643], [3.242, 10.11, 20.835], [4.984, 4.538, 22.663], [10.0, 2.606, 17.287], [1.457, 10.427, 18.918], [1.49, 7.344, 22.591], [4.926, 5.471, 18.952], [1.213, 1.339, 17.198], [9.49, 4.104, 15.648], [8.5, 7.348, 22.604], [6.74, 4.865, 20.85], [10.223, 7.88, 17.279], [8.488, 0.733, 21.127], [1.49, 5.972, 21.125], [6.019, 6.751, 13.667], [4.983, 2.094, 22.609], [5.16, 8.651, 17.854], [4.996, 7.345, 22.602], [8.49, 4.542, 22.66], [10.239, 4.859, 20.839], [5.021, 0.294, 19.161], [6.746, 8.642, 22.232], [10.236, 3.388, 22.231], [1.491, 9.786, 22.646], [7.29, 1.307, 13.103], [0.283, 6.32, 13.794], [4.18, 2.475, 15.431], [8.32, 1.242, 16.536], [6.822, 6.166, 17.273], [1.505, 1.692, 15.322], [9.092, 2.14, 14.725], [2.734, 7.939, 17.805], [2.905, 4.881, 14.786], [4.669, 6.745, 17.083]]}, "structure_after_r2SCAN": {"cell_angstrom": [10.5, 10.5, 28.0], "elements": "Si O Si O O O O O O Si O O O O Si Si O Si O Si O O O O Si O Si Si O O Si O O Si Si Si O O O Si O Si O O O Si Si Si Si O O O O O O O O O O O Si Si O O Si O O Si O O O O O O O Hf Hf O O Hf O O O Hf O O Hf O Hf O O Hf O Hf O O Hf Hf O O Hf O O Hf O O O O Hf Hf Hf O O O O O Hf O Hf O O O O O O O O Hf Hf O O O Hf Hf Hf O O O O O O Hf Hf O O Tm O Tm O O O O Tm Tm", "tags": "0001010000110101000111100111100111110110010100100001100100011101111000111121211111212121212121111122121121212222111221222221121112212212122212221111111111", "positions_angstrom": [[9.522, 5.212, 6.559], [1.116, 10.161, 7.769], [8.882, 2.516, 6.552], [4.101, 8.316, 10.098], [2.77, 6.05, 5.726], [8.563, 3.842, 12.998], [8.828, 3.955, 5.775], [6.67, 3.954, 9.125], [2.35, 8.626, 5.844], [1.227, 9.735, 6.18], [9.62, 6.168, 12.133], [8.771, 4.385, 10.409], [7.623, 1.512, 6.285], [0.76, 3.554, 11.808], [9.323, 7.994, 6.499], [3.542, 4.501, 9.25], [2.025, 3.406, 5.464], [4.542, 7.228, 9.009], [2.175, 1.933, 7.515], [4.101, 9.516, 12.81], [7.346, 10.357, 10.885], [0.899, 1.82, 9.788], [2.753, 9.23, 11.938], [5.944, 7.46, 8.191], [6.15, 8.318, 6.811], [3.584, 10.199, 14.169], [2.151, 4.374, 11.901], [10.263, 8.48, 9.447], [2.724, 0.012, 9.571], [8.635, 5.38, 7.926], [1.447, 2.0, 6.057], [8.704, 8.253, 10.06], [6.228, 2.226, 10.983], [4.888, 1.763, 16.643], [8.49, 5.089, 11.861], [0.663, 1.979, 11.407], [1.71, 0.561, 5.337], [4.235, 3.082, 9.544], [5.024, 0.252, 12.169], [3.375, 7.465, 6.295], [9.518, 6.581, 5.716], [8.728, 2.216, 13.097], [7.717, 8.217, 6.391], [4.571, 5.721, 9.529], [3.365, 7.484, 7.92], [2.111, 4.739, 6.44], [2.659, 9.075, 10.335], [8.258, 4.146, 8.902], [6.875, 0.624, 7.451], [3.033, 4.495, 7.736], [9.944, 7.774, 8.005], [6.292, 0.943, 16.78], [9.64, 1.604, 11.903], [5.924, 9.937, 6.903], [8.842, 2.826, 8.15], [10.052, 10.108, 9.797], [4.935, 7.755, 5.839], [0.576, 4.932, 6.939], [10.242, 9.147, 5.81], [1.282, 8.202, 9.986], [8.419, 9.871, 9.805], [5.78, 2.69, 9.515], [5.98, 1.523, 8.443], [2.398, 4.668, 10.336], [6.471, 0.868, 11.798], [7.019, 5.714, 12.166], [10.439, 0.091, 16.76], [1.67, 0.915, 8.667], [10.326, 1.927, 6.18], [8.086, 10.448, 8.296], [1.749, 1.216, 12.309], [2.181, 5.764, 12.716], [3.554, 0.772, 17.074], [0.736, 4.473, 14.495], [1.649, 4.44, 22.507], [3.033, 1.598, 13.807], [8.654, 5.885, 20.977], [8.304, 8.324, 18.542], [10.562, 5.099, 17.047], [1.48, 6.642, 17.094], [7.762, 3.48, 16.618], [8.626, 0.469, 18.78], [6.897, 2.049, 20.501], [10.563, 3.968, 18.635], [1.643, 1.996, 22.445], [8.678, 4.732, 18.972], [3.398, 3.292, 22.084], [1.66, 5.413, 18.939], [6.899, 3.299, 22.088], [4.865, 5.937, 14.844], [5.152, 9.69, 22.504], [3.441, 4.129, 18.584], [10.396, 7.292, 20.486], [3.591, 9.678, 18.412], [8.049, 9.582, 16.502], [1.956, 6.77, 15.233], [10.03, 9.468, 18.356], [6.929, 4.418, 18.111], [6.902, 10.019, 20.691], [8.655, 9.697, 22.502], [8.327, 7.507, 16.449], [3.402, 4.763, 20.692], [4.986, 3.018, 17.761], [6.864, 9.809, 18.222], [10.399, 10.018, 20.68], [1.877, 2.863, 18.383], [3.397, 2.042, 20.496], [3.172, 5.128, 16.885], [5.152, 0.633, 20.982], [10.402, 8.546, 22.07], [1.65, 0.63, 20.969], [10.391, 2.046, 20.49], [9.197, 6.115, 15.14], [7.099, 7.729, 14.892], [5.003, 8.207, 12.875], [8.65, 2.004, 22.453], [5.152, 5.881, 20.98], [3.206, 3.497, 12.852], [3.404, 8.544, 22.074], [6.912, 7.297, 20.495], [3.406, 7.29, 20.491], [3.404, 10.015, 20.683], [5.146, 4.442, 22.512], [10.167, 2.617, 17.14], [1.613, 10.418, 18.754], [1.652, 7.249, 22.439], [5.075, 5.434, 18.805], [1.406, 1.386, 17.037], [9.61, 4.148, 15.473], [8.662, 7.253, 22.452], [6.901, 4.77, 20.698], [10.392, 7.886, 17.113], [8.65, 0.637, 20.975], [1.651, 5.876, 20.973], [6.104, 6.788, 13.572], [5.145, 1.999, 22.458], [5.325, 8.664, 17.649], [5.157, 7.25, 22.45], [8.651, 4.447, 22.509], [10.401, 4.763, 20.688], [5.179, 0.253, 19.015], [6.907, 8.547, 22.08], [10.398, 3.293, 22.08], [1.653, 9.69, 22.494], [7.346, 1.334, 13.085], [0.405, 6.477, 13.702], [4.467, 2.406, 15.211], [8.493, 1.256, 16.436], [6.961, 6.143, 17.151], [1.776, 1.964, 15.222], [9.271, 2.129, 14.621], [2.908, 7.913, 17.696], [2.994, 4.855, 14.662], [4.825, 6.738, 16.916]]}, "notes_on_the_results": {"known_limit": "Where our DFT code holds a lanthanide's 4f shell in the core, it uses pslibrary's PAW files with an added f projector. That projector was set by agreement with VASP, so a repeat in VASP isn't wholly independent. "}, "run_times": ["melt and quench of 2 cells with the learned potential PET-MAD, 64 runs (154 atoms): 1,906 to 5,126 s each on 4 vCPUs (AMD EPYC, Intel Xeon).", "r²SCAN relaxation in our DFT code, 128 runs (154 atoms): 114 to 823 s each on 16 vCPUs (AMD EPYC, Intel Xeon).", "HSE06 single point in our DFT code, 4 runs (154 atoms): 477 to 564 s each on 16 vCPUs (AMD EPYC)."]}